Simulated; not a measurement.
{"formula": "Fe3Co4Ga", "space_group": "P4/mmm", "property": "surface energy and work function", "of": {"face": "(1 0 1)", "terminations": ["half a plane of Co, with FeGa at 0.80 Å, 2 Co at 1.62 Å and 2 Fe at 2.44 Å beneath it as cut", "half a plane of Co, with 2 Fe at 0.80 Å, 2 Co at 1.62 Å and FeGa at 2.44 Å beneath it as cut"]}, "method": {"name": "r²SCAN on a slab", "program": "dft", "known_error": "In our r²SCAN tests on four faces of Fe and Ni, work functions were 0.25 to 1.0 eV too low, and Fe's mean surface energy matched measurement; other magnets' are untested."}, "notes": ["The slab was started in the crystal's magnetic order, and no other was tried at the face.", "The surface stress is rough: in our test on one face of a metal, it went from 0.8 to 1.9 N/m with the mesh and the thickness.", "The moments are sizes, for each element's outermost atoms, however deep those lie. Each is within a sphere whose radius is about 0.4 of its atom's shortest bond, so a change in that bond at the face changes the value by that alone.", "The cut leaves half of one plane on each side, and a face that ends in a whole plane can have very different values.", "The cut breaks 28.6 Fe–Co (2.44 to 2.48 Å), 21.5 Co–Co (2.84 to 2.92 Å), 14.3 Co–Ga (2.48 Å), 10.7 Fe–Fe (2.84 Å) and 10.7 Fe–Ga (2.84 Å) bonds per nm², for the two new faces together.", "The slab's two sides differ, so its energy and stress are their means, and any pair of numbers is in the order of the terminations.", "The slab is bare and stoichiometric. A learned potential (PET-OMat) chose its cut and starting positions, from which r²SCAN relaxed it, with its middle held. A reconstruction may have been missed, and no other thickness was tried.", "The remaining notes are on the crystal's structure and ground state.", "r²SCAN can give a metal moments that are too large, or that the real one lacks, and can choose the wrong order."], "structure": {"cell": {"a": 4.016, "c": 5.69}, "sites": [["Fe", "1a", 0, 0, 0], ["Fe", "1b", 0, 0, 0.5], ["Fe", "1c", 0.5, 0.5, 0], ["Co", "4i", 0, 0.5, 0.2435], ["Ga", "1d", 0.5, 0.5, 0.5]], "relaxed_in": "r²SCAN", "starting_structure": "a calculated one from the Alexandria database", "slab": {"atoms": 32, "thickness_A": 13.1, "surface_cell": {"a": 4.02, "b": 6.96, "gamma": 90.0}}}, "values": {"mean_surface_energy_J_per_m2": 2.78, "work_function_eV": [4.21, 4.18], "mean_tensile_surface_stress_averaged_over_directions_N_per_m": 1.9, "outer_atoms_move_out_from_slab_middle_A": [{"Co": -0.21}, {"Co": -0.21}], "moment_within_spheres_of_topmost_atoms_μB": [{"Co": 2.03, "Fe": 3.15}, {"Co": 2.0, "Fe": 3.09}], "their_moment_within_spheres_in_the_crystal_μB": [{"Co": 1.7, "Fe": 3.07}, {"Co": 1.7, "Fe": 3.02}]}, "ground_state": {"method": "r²SCAN", "program": "dft", "energy_above_hull_meV_per_atom": 0, "magnetic_order": "ferromagnetic"}, "notes_on_the_results": {"notes": ["Another cut of this face gives 2.86 J/m², as the mean of its two sides.", "Another cut of this face gives 2.95 J/m²."]}, "run_times": {"this_property": ["The learned potential PET-OMat, first guess at the structure, which DFT may not use (8 atoms): 12 s on 4 vCPUs (AMD EPYC).", "The learned potential PET-OMat, screening and relaxations of candidate slabs, 4 runs (at most 96 atoms): from 17 s (1 face) to 2.3 min (13 faces) on 16 vCPUs, summing to 3.6 min.", "r²SCAN relaxation in a fixed cell, 5 runs (spin-polarised, cell with vacuum): from 32 s (16 atoms, 81 k-points, 5 steps) to 6.3 min (64 atoms, 30 k-points, 7 steps) on 16 vCPUs, summing to 18 min.", "r²SCAN single point, 7 runs (spin-polarised): from 41 s (16 atoms, 196 k-points, cell with vacuum) to 12 min (64 atoms, 56 k-points, cell with vacuum) on 16 vCPUs, summing to 26 min.", "r²SCAN single point, 2 runs (8 atoms, spin-polarised): 1.7 min (2,352 k-points) and 3.5 min (2,380 k-points) on 4 vCPUs (Intel Xeon Platinum 8259CL).", "Together these used 13 vCPU-hours.", "These runs were for 5 cuts of its faces together."]}}